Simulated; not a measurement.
{"formula": "Ca8N4Se", "space_group": "F-43m", "property": "lattice thermal conductivity", "of": {"temperature_K": 600}, "method": {"name": "the phonons' Boltzmann equation with three-phonon, four-phonon and isotope scattering, and wave-like tunnelling between branches, on forces from r²SCAN", "program": "The DFT code, phono3py 4.13 and FourPhonon 1.3, with our own scripts for the force constants", "known_error": "In our tests near 300 K, some in PBEsol, crystals that were too anharmonic for this method or had imaginary modes came out at 0.3 to 4 times the measured value."}, "notes": ["The crystal is taken as perfectly ordered, and any mixing of its elements on one kind of site, as in a solid solution, would usually lower the conductivity, and greatly if their masses differ widely.", "An element's sites are numbered in the order in which the structure lists them.", "Wavevectors q are in the reciprocal axes of the conventional cell."], "caution": "Some of these results are doubtful; see the notes after them.", "values": {"conductivity_W_per_m_K": null}, "structure": {"cell": {"a": 10.618}, "sites": [["Ca", "16e", 0.1467, 0.1467, 0.1467], ["Ca", "16e", 0.6078, 0.6078, 0.6078], ["N", "16e", 0.3759, 0.3759, 0.3759], ["Se", "4a", 0, 0, 0]], "relaxed_in": "r²SCAN", "starting_structure": "a calculated one from the Alexandria database"}, "ground_state": {"method": "r²SCAN", "program": "dft", "energy_above_hull_meV_per_atom": 82, "magnetic_order": "none"}, "notes_on_the_results": {"notes": ["The conductivity isn't settled, since at 600 K the calculated widths of its phonons are on average 9.6% of their frequencies, and we trust this perturbation theory only up to 8%. The fitted force constants give no imaginary phonon.", "The solution itself came to 1.13 W/(m K), as a mean over directions. That and the figures below may be far off, and count as no values. In our tests, crystals that were too anharmonic mostly came out at 0.4 to 0.9 times their measured conductivities, but CuI at 4 times. The force constants were fitted to the forces in 60 randomly displaced supercells, with Born charges found by perturbation theory with r²SCAN.", "The heat capacity is 1.74 MJ/(m³ K). In displacements as large as classical thermal motion's, the cubic forces are 28% of the harmonic ones. The strongest bonds set that figure, which says little of a loosely held atom. Over all the modes, most of which carry little heat, the phonons' widths are on average 9.6% of their frequencies. Four-phonon collisions make 9% of the scattering of those that carry the heat.", "Half of the heat is carried by phonons below 35 cm⁻¹, and nine tenths below 132, in a spectrum that reaches 481. Half is carried by free paths of over 11 nm, in modes that hold 0.61% of the heat capacity. Half is carried by phonons that are faster than 2.8 km/s, and half by those that live longer than 3.7 ps. These medians follow whichever modes still carry the heat, so more scattering can raise them.", "By frequency, in steps of 25 cm⁻¹ from zero, the shares of the heat are 12, 52, 16, 4, 4, 2, 1, 1, 1 and 1%, with 4% above 250. By branch, counted from the lowest at each wavevector, the first 6 carry 19, 26, 38, 1, 3 and 1%, and the other 33 together 11%.", "These are the 8 modes with the largest shares of the heat on this mesh of 729 wavevectors, each with its number of equivalent wavevectors, its frequency, speed and lifetime, and their joint share: branch 3 at q = (1/9, 1/9, 1/9), ×8, 35 cm⁻¹, 5.7 km/s, 13 ps, 15.2%; branch 3 at q = (2/9, 0, 0), ×6, 34 cm⁻¹, 4.8 km/s, 17 ps, 9.9%; branch 1 at q = (1/3, 1/9, 1/9), ×24, 28 cm⁻¹, 3.0 km/s, 6.7 ps, 4.7%; branch 3 at q = (1/3, 1/9, 1/9), ×24, 59 cm⁻¹, 4.5 km/s, 2.3 ps, 3.7%; branch 2 at q = (2/9, 2/9, 0), ×12, 32 cm⁻¹, 3.2 km/s, 7.1 ps, 3.1%; branch 2 at q = (1/3, 1/3, 1/9), ×24, 42 cm⁻¹, 3.6 km/s, 2.9 ps, 2.7%; branch 1 at q = (1/9, 1/9, 1/9), ×8, 13 cm⁻¹, 2.0 km/s, 18 ps, 2.6%; branch 2 at q = (1/9, 1/9, 1/9), ×8, 13 cm⁻¹, 2.0 km/s, 18 ps, 2.6%. The modes nearest Γ also stand for the longer waves that the mesh misses, so their shares, and those of the lowest frequencies, depend on the mesh.", "It would be 6% higher without four-phonon scattering, the same with one isotope of each element, and the same by relaxation times, which treat every collision as resisting the flow. Tunnelling between modes gives 35% of it, or 0.39 W/(m K), which is left out of the shares of the heat above. Our own correction for the longest sound waves, which phono3py's mesh samples poorly, gives 11% of the conductivity. In grains of 100 nm, whose walls scatter every phonon, it is 0.98 W/(m K), or 87% as much. That includes 0.39 W/(m K) of tunnelling, which was calculated again with the walls' scattering added to the modes' widths. Of the heat in those grains, tunnelling aside, half is carried below 44 cm⁻¹ and nine tenths below 170, and the lowest three branches carry 79%. Tunnelling isn't calculated again for the mean values without four-phonon scattering and with one isotope of each element, but is held at 0.39 W/(m K).", "By the fitted force constants, the lowest optical mode at Γ is 93 cm⁻¹, with 61% of its kinetic energy on Se and 36% on Ca (20% on Ca2 and 16% on Ca1); and the lowest mode of the waves that double the cell, at L, is 38 cm⁻¹, moving the atoms mostly across the wavevector, with 58% of its kinetic energy on Ca (37% on Ca1 and 21% on Ca2) and 34% on Se. Under 40 cm⁻¹ the fit can be off by tens of cm⁻¹, and can hide a weak instability. A mode can be low because its atoms are heavy, so these shares needn't show which atom is held most loosely.", "At 600 K its phonons are strongly damped. Heat then also shifts their frequencies, which is left out, and can change the value by a third or more.", "A separate calculation of its harmonic spectrum, by frozen waves, found no imaginary mode at its own wavevectors.", "The remaining notes are on the crystal's structure and ground state.", "At its size, the gap in r²SCAN is typically 20 to 40% too narrow, by our tests, and can be under half the real one."]}, "run_times": {"this_property": ["Drawing of randomly displaced supercells: 1 s on 4 vCPUs (AMD EPYC).", "r²SCAN single point, 64 runs: from 8 s (39 atoms, 9 k-points) to 38 s (65 atoms, 12 k-points) on 16 vCPUs, summing to 18 min.", "r²SCAN DFPT permittivity and Born charges with their ground state (13 atoms, 4×4×4 k-mesh, further k-points of its own for the field's response): 16 s on 16 vCPUs (AMD EPYC).", "phono3py and FourPhonon, phonon Boltzmann transport with three-phonon scattering and randomly sampled four-phonon processes, after a fit of force constants to given forces (13 atoms, 729 three-phonon q-points): 2.2 min on 16 vCPUs (AMD EPYC).", "Together these used 5.4 vCPU-hours."]}}